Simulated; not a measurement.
{"formula": "C6H18CaN2O7", "space_group": "C2/c", "property": "refractive index and optical absorption", "method": {"name": "r²SCAN+rVV10 by independent particles, moved to HSE06's gap, without excitons, local fields, phonons or spin–orbit coupling", "program": "dft", "known_error": "In our tests on three crystals of molecules or rare-gas atoms the refractive index was 6 to 9% too high, partly because their relaxed cells are denser than the measured ones."}, "notes": ["Local fields, which are strong in a molecule or a molecular ion, would lower the index most along its bonds, and can halve the birefringence, though they hardly changed a carbonate's.", "The onsets rest on HSE06's gap, which is too narrow in such crystals, and leave out excitons, which lower a real edge and so take back much of that error, or reverse it. In our two tests, that gap lay 0.3 and 0.4 eV above the measured edge of absorption.", "Coordinates of k are in the reciprocal axes of the conventional cell.", "The remaining notes are on the crystal's structure and ground state.", "In a crystal of molecules, the gap in r²SCAN+rVV10 was typically 35 to 45% narrower than by G₀W₀ in our tests."], "caution": "Some of these results are doubtful; see the notes after them.", "structure": {"cell": {"a": 13.879, "b": 6.384, "c": 13.573, "beta": 109.44}, "sites": [["Ca", "4e", 0, 0.2358, 0.25], ["C", "8f", 0.102, 0.0399, 0.605], ["C", "8f", 0.1367, 0.1765, 0.0825], ["C", "8f", 0.2472, 0.21, 0.1524], ["O", "4e", 0, 0.6015, 0.25], ["O", "8f", 0.0429, 0.0523, 0.6574], ["O", "8f", 0.1364, 0.1987, 0.5712], ["O", "8f", 0.1593, 0.2072, 0.3833], ["N", "8f", 0.0708, 0.3376, 0.1037], ["H", "8f", 0.0029, 0.3389, 0.0438], ["H", "8f", 0.0221, 0.3002, 0.7062], ["H", "8f", 0.1025, 0.4819, 0.1044], ["H", "8f", 0.1333, 0.1766, 0.0004], ["H", "8f", 0.1546, 0.1896, 0.4537], ["H", "8f", 0.2296, 0.2492, 0.3936], ["H", "8f", 0.202, 0.4045, 0.864], ["H", "8f", 0.2265, 0.1343, 0.8602], ["H", "8f", 0.2541, 0.1961, 0.2347]], "relaxed_in": "r²SCAN+rVV10", "starting_structure": "a measured one from the Crystallography Open Database"}, "values": {"refractive_index_at_long_wavelengths": 1.55, "electronic_permittivity": 2.42, "refractive_index_at_589_nm": 1.57, "refractive_index_at_589_nm_by_polarisation": {"at 53° from c": 1.51, "along b": 1.57, "at 33° from a": 1.62}, "birefringence_at_long_wavelengths": 0.111, "birefringence_at_589_nm": 0.117, "abbe_number": 67, "onset_of_direct_absorption_at_1_per_μm_eV": 7.11, "onset_above_band_gap_eV": 0.61, "onset_of_direct_absorption_at_10_per_μm_eV": 7.69, "direct_absorption_at_589_nm_per_μm": 0, "efficiency_of_an_ideal_solar_cell_0.5_μm_thick_by_direct_absorption_percent": 0.0}, "ground_state": {"method": "r²SCAN+rVV10", "program": "dft", "energy_above_hull_meV_per_atom": 62, "magnetic_order": "none"}, "notes_on_the_results": {"notes": ["Every transition is moved up by 1.28 eV, which makes the least direct gap 6.51 eV, as in HSE06. That is also its band gap, to within 0.02 eV.", "The transition across r²SCAN+rVV10's least direct gap, at the zone-boundary point k = (0.5, 0.5, 0), is forbidden or nearly so: its Kane energy 2|p|²/m is under 0.01 eV. The first transition at that point whose mean Kane energy is 1 eV or more lies 1.32 eV higher.", "Direct absorption that is under 1 per μm, but can still matter in a thick piece, begins at the least direct gap of 6.51 eV.", "Some polarisation reaches 1 per μm at 6.70 eV, but from 6.89 to 7.09 eV none does, and only at 7.12 eV do they all. The first polarisation lies at 35° from c and the last along b, 90° apart. In between, the strongest absorption falls back to 0.63 per μm, at 7.04 eV.", "Up to 14 eV, the mean ε₂, smoothed by 0.1 eV, has peaks of 2.0 at 8.3 eV, 2.1 at 10.6 eV and 2.4 at 13.1 eV.", "A weaker band lies below the main absorption, and the onset at 1 per μm may be either's."]}, "run_times": {"this_property": ["HSE06 single point with band energies (68 atoms, 15 k-points, bands at 6 k-points): 24 s on 16 vCPUs (AMD EPYC).", "r²SCAN+rVV10 single point with independent-particle optics (68 atoms, 50 k-points, 263 bands, k·p interpolation between the k-points): 1.7 min on 16 vCPUs (Intel Xeon).", "r²SCAN+rVV10 single point with independent-particle optics (68 atoms, 50 k-points, 1 k-point for the optics, 114 empty bands): 28 s on 16 vCPUs (AMD EPYC).", "Together these used 41 vCPU-minutes."]}}